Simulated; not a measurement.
{"what": "Modifying a surface, as before an etch: added I, on bare Cu(111)", "coverage": "1 I atom in the cell, which is 1.5 per nm², or 1/12 for each (1×1) cell of the unreconstructed face", "series": "The coverage changes, through 1, 3, 4, 6 and 9 in the cell.", "method": "Plane-wave PAW DFT in our DFT code, with a smooth cutoff centred on 570 eV, a shifted 4×4 mesh, a dipole correction, and Gaussian smearing of 0.2 eV, extrapolated to zero. Slabs and gases were relaxed in r²SCAN+rVV10. RPBE and rev-vdW-DF2 are single points on the r²SCAN+rVV10 structures and lattice, and of those only rev-vdW-DF2 has dispersion. The cell keeps the untreated lattice, so a modified layer can be strained. Energies have no zero-point, thermal or spin–orbit terms, and none is a barrier. Each slab's energy had a search for lower electronic states, spin-polarised ones included. Each gas is the lowest of a few shapes, in each functional's own lowest spin, which needn't be the measured ground state.", "starting_surface": "Cu₆₀, over 65.9 Å². The slab was cut from the bulk crystal, with 5 atomic layers. The lowest 2 are held at the bulk's places.", "search": "Basin hopping with short anneals, on the learned potentials PET-MAD-XS and PET-MAD-S (1.6), which have no spin, tried 8,033 structures, with the added atoms on the surface, in its bonds and beneath it. The lowest structures with other added elements were also tried here, first on a learned potential. The surface's own atoms could move, but none was added or lost. A structure didn't count if a molecule had come off, if two like added atoms had bonded, if one lay among the held atoms, or if it stood over 6 Å above the starting top. DFT calculated 3 of them and relaxed 3, with PET-MAD-S choosing the optimiser's steps. DFT ranked them without spin, apart from the few that had a search for lower states. The lowest in this cell needn't be the real surface's form, nor one that it can reach.", "known_errors": "This kind's check against measurements passed for structures, and missed for energies and levels. In r²SCAN+rVV10, 25 bond lengths of adatoms on metals, Si and Ge were off by a mean 1.3% (0.03 Å), and the commonest site was right in all 30 layers, though for I on Ni(100) the lowest structure was a rebuilt one, and not the measured overlayer. It overbound H, O, Cl and I on metals by a mean 12% of the bond to the free atom (0.41 eV in 14 cases, against a mark of 8%), and by 28% in the four with a halogen. On those 14, rev-vdW-DF2 erred by 12% and RPBE by 5%. They take the lowest calculated coverage, which can be below the measured one. In r²SCAN+rVV10, eight changes of a work function, ionisation energy or electron affinity were off by a mean 38% (0.51 eV, against a mark of 25%), and 11 of 12 measured signs were right. The largest error was 87% (2.6 eV), for O on diamond, where the search found a rebuilt layer that the real surface needn't have. Against nine measured enthalpies of reactions among main-group gases, the bare electronic energies were off by a mean 2% (0.16 eV) in r²SCAN+rVV10, 8% in RPBE, 5% in rev-vdW-DF2 and 2% in HSE06. Against four of tungsten's fluorides, which also lack spin–orbit coupling, r²SCAN+rVV10 overbound by a mean 7% (0.9 eV). Removal energies haven't been checked against measurements, and aren't etch rates. They can jump by several eV between coverages, with how well the hole heals. Of about 1,600 whose remaining atoms another calculation also reached, a fifth were over 10% lower with the rest in its lowest known form. RPBE's removal energies can be far below the others'. In one test each on Si, TiN and HfO₂, relaxing the slabs in RPBE at its own volume raised them by 1, 5 and 19% (up to 0.65 eV), which closed under a fifth of that difference. A second search, twice as hard and from another seed, ended over 0.05 eV a cell above or below the first in 3 of 78 plain overlayers, and in 33 of 76 rebuilt layers. Those 33 differed by a median 3% of the mean reaction energy (0.04 eV), and four by over 10%. On the same structures and one k-point, VASP differed from our DFT code by a mean 0.7% in both 173 reaction energies (0.01 eV) and 100 removal energies (0.03 eV).", "lowest_structure_in_r²SCAN+rVV10": "The added atoms lie on the surface, and break none of its back bonds.", "reaction_energies_eV (negative is downhill)": [{"reaction": "1/2 I₂(g) → I(surface)", "mean_from_the_starting_surface": {"r²SCAN+rVV10": -2.05, "RPBE": -1.18, "rev-vdW-DF2": -1.7}, "methods_on_its_sign": "they agree"}, {"reaction": "I(g) → I(surface)", "mean_from_the_starting_surface": {"r²SCAN+rVV10": -3.1, "RPBE": -2.18, "rev-vdW-DF2": -2.82}, "methods_on_its_sign": "they agree"}, {"reaction": "HI(g) → I(surface) + 1/2 H₂(g)", "mean_from_the_starting_surface": {"r²SCAN+rVV10": -2.0, "RPBE": -1.14, "rev-vdW-DF2": -1.69}, "methods_on_its_sign": "they agree"}], "taking_off_an_atom": {"about": "The energy to take one atom of the surface into the gas, alone or with ligands from within 5 Å. PET-MAD-S ranked up to 12 unlike atoms that have enough within that reach, mostly with only their own and the nearest others, and DFT relaxed what the easiest of those left behind. That had no further search, so each value is an upper bound on its reaction's energy in this cell. A lone atom was taken from a modified site. Bonds and moves are net changes, since a like atom can drop into the hole. Only these products were tried.", "from_this_surface": [{"leaves_as": "Cu(g)", "its_unpaired_electrons_in_r²SCAN+rVV10": 1, "energy_eV": {"r²SCAN+rVV10": 4.74, "RPBE": 3.48, "rev-vdW-DF2": 4.07}, "methods_on_the_sign": "they agree", "bonds_cut": {"Cu–Cu": 9, "Cu–I": 1}, "net_bonds_gained_by_the_rest": {"Cu–I": 4}, "atoms_tried": 1, "largest_move_of_the_rest_Å": 1.63}, {"leaves_as": "CuI(g)", "its_unpaired_electrons_in_r²SCAN+rVV10": 0, "energy_eV": {"r²SCAN+rVV10": 4.97, "RPBE": 3.08, "rev-vdW-DF2": 4.16}, "methods_on_the_sign": "they agree", "bonds_cut": {"Cu–Cu": 9, "Cu–I": 3}, "its_ligands": "It had none of its 1 ligand, and took 1 from other atoms.", "atoms_tried": 3, "largest_move_of_the_rest_Å": 0.09}], "from_the_starting_surface": [{"leaves_as": "Cu(g)", "its_unpaired_electrons_in_r²SCAN+rVV10": 1, "energy_eV": {"r²SCAN+rVV10": 5.08, "RPBE": 3.77, "rev-vdW-DF2": 4.41}, "methods_on_the_sign": "they agree", "bonds_cut": {"Cu–Cu": 9}, "atoms_tried": 1, "largest_move_of_the_rest_Å": 0.04}]}, "the_modified_layer": {"about": "All in r²SCAN+rVV10, as means over each group. For the surface's own atoms, two numbers are the values before and after the modification. Bonds are judged by distance. A back bond joins two of the starting surface's atoms, other than H and terminal groups, and counts as broken once it's 25% longer or another atom has gone into it. ICOHP (more negative for a stronger covalent bond, and not a bond energy) and the bond order ICOBI come from our DFT code's own, still provisional projection, and compare only between bonds of the same elements. Bader's charges are left out where their basins are in doubt. Löwdin's depend on the projection, and show only trends.", "added_atoms": [{"atoms": "1 I, bonded to 3 Cu, in an hcp hollow", "height_over_those_Å": 2.19, "Bader_charge_e": -0.3, "Löwdin_charge_e": -0.31, "I–Cu": {"length_Å": 2.651, "ICOHP_eV": -1.15, "ICOBI": 0.19}}], "lowest_and_highest_added_atom_over_the_starting_top_Å": [2.22, 2.22], "mean_distance_to_the_nearest_like_added_atom_Å": {"I": 8.72}, "the_surface's_atoms": [{"atoms": "3 Cu, bonded to 1 I of the added atoms", "rise_Å": 0.03, "Bader_charge_e": [-0.03, 0.06], "change_of_Löwdin_charge_e": 0.12, "back_bonds_an_atom": {"before": 9.0, "kept": 9.0}, "kept_back_bonds": {"to": "Cu", "length_Å": [2.513, 2.533], "ICOHP_eV": [-0.86, -0.82], "ICOBI": [0.123, 0.113]}}], "broken_back_bonds_in_the_cell": 0}, "levels_eV": {"work_function_before_and_after": {"r²SCAN+rVV10": [4.95, 4.76], "RPBE": [4.66, 4.51], "rev-vdW-DF2": [5.06, 4.86]}, "its_change": {"r²SCAN+rVV10": -0.18, "RPBE": -0.15, "rev-vdW-DF2": -0.2}}, "other_structures": {"others_that_r²SCAN+rVV10_relaxed_to_within_0.01_to_0.2_eV_a_cell": 1, "some_with_other_sites_or_bonds (which needn't be the next lowest)": [{"r²SCAN+rVV10_energy_above_this_one_eV_a_cell": 0.0, "added_atoms": "1 I bonded to 3 Cu, in an fcc hollow. Broken bonds of the surface's own: 0."}, {"r²SCAN+rVV10_energy_above_this_one_eV_a_cell": 0.17, "added_atoms": "1 I bonded to 3 Cu. Broken bonds of the surface's own: 20. New ones: 20."}]}, "structure": {"about": "Relaxed in r²SCAN+rVV10, in Cartesian Å, and without its 36 deepest atoms.", "cell": [[8.721, 0.0, 0.0], [-4.36, 7.553, 0.0], [0.0, 0.0, 28.0]], "added": ["I 2.91 2.51 12.42"], "others": ["Cu 3.65 3.81 10.23", "Cu 1.41 2.51 10.23", "Cu 3.65 1.22 10.23", "Cu -2.92 7.53 10.18", "Cu -2.90 5.04 10.18", "Cu 3.64 6.30 10.18", "Cu 1.44 5.05 10.18", "Cu 5.83 2.51 10.18", "Cu 7.98 1.25 10.18", "Cu -0.72 6.27 10.18", "Cu -0.74 3.77 10.18", "Cu 1.46 7.54 10.18", "Cu 2.90 2.51 8.18", "Cu 0.73 1.26 8.17", "Cu 2.91 0.00 8.17", "Cu 5.07 3.77 8.17", "Cu 2.91 5.01 8.17", "Cu 0.73 3.76 8.16", "Cu 5.07 1.25 8.16", "Cu 5.09 6.29 8.15", "Cu 7.26 2.51 8.15", "Cu 0.72 6.28 8.15", "Cu 2.90 7.54 8.14", "Cu -1.46 5.03 8.14"]}, "run_times": ["r²SCAN+rVV10 relaxation of the starting surface in our DFT code, with other functionals' single points (60 atoms): 831 s on 16 vCPUs (AMD EPYC).", "r²SCAN+rVV10 relaxations of a gas in our DFT code, with other functionals' single points, 6 runs (1 to 2 atoms): 29 to 745 s each on 8 vCPUs (AMD EPYC).", "relaxations with the treatment undone, on the learned potential PET-MAD-S (1.6): 21 s on 32 vCPUs (Intel Xeon 6975P-C).", "r²SCAN+rVV10 relaxations of the surfaces that products leave behind, in our DFT code, with other functionals' single points, 2 runs (59 to 60 atoms): 465 to 1,941 s each on 32 vCPUs (AMD EPYC).", "basin hopping on the learned potentials PET-MAD-XS and PET-MAD-S (1.6), 2 runs (61 atoms): 382 to 839 s each on 16 vCPUs (AMD EPYC, Intel Xeon).", "r²SCAN+rVV10 relaxations of a coverage's candidates in our DFT code, with other functionals' single points (61 atoms): 1,449 s on 32 vCPUs (AMD EPYC).", "relaxations with a learned potential, and not DFT (61 atoms): 1 s on one shared H100."]}